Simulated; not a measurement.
{"formula": "CaCoBN", "space_group": "P4/nmm", "property": "relaxed structure and formation energy", "method": {"name": "r²SCAN", "program": "dft", "known_error": "On magnetic metals in our tests, it missed measured formation enthalpies by 0.08 eV per atom and volumes by 2% on average. Its competing phases and elements may have used any of our builds. Put on one zero, their energies agreed within 0.13 meV per atom in nine of ten, but about one magnetic run in fifty ended in another state."}, "notes": ["A learned potential took the relaxation's first steps, and DFT finished it. No distortion of lower symmetry was looked for, except any that an order of spins or orbitals brings, so the crystal may be unstable against one.", "The hull is built from a list of measured and predicted phases of these elements, in the same method. Most of those were relaxed by a learned potential and then loosely by DFT, which in a few left the potential's cell as it was.", "In our tests the cohesive energies of 22 transition metals missed by 0.4 eV per atom on average, and a compound carries its elements' errors in proportion.", "The states at the Fermi level are averaged over about 0.1 eV.", "Our list of phases has no other structure of this formula, so none was compared.", "r²SCAN can give a metal moments that are too large, or that the real one lacks, and can choose the wrong order.", "r²SCAN puts the magnetic metals Cr, Fe and Co too low in energy beside many of their compounds, so this crystal's energy above the hull may be too high."], "caution": "Some of these results are doubtful; see the notes after them.", "values": {"formation_energy_eV_per_atom": -0.827, "energy_above_hull_meV_per_atom": 47, "cohesive_energy_eV_per_atom": 5.27, "band_gap_eV": 0.0, "states_at_fermi_level_per_eV_per_atom": 0.32, "unenhanced_sommerfeld_coefficient_mJ_per_K2_per_mol_of_atoms": 0.76, "density_g_per_cm3": 4.37, "volume_Å3_per_atom": 11.76, "magnetic_order": "antiferromagnetic", "kind_of_order_is_decided_in_this_method": true, "net_moment_μB_per_formula_unit": 0.0, "dimensions_of_bonding": 3, "is_polar": false, "nearest_neighbours_Å": {"B–N": 1.38, "Co–B": 2.17, "Ca–N": 2.45}, "neighbours": {"Ca": "5 N (4 at 2.45 and 1 at 2.46 Å) [CaN₅ square pyramid]", "Co": "4 B at 2.17 Å and 4 Co at 2.45 Å [CoB₄ tetrahedron]", "B": "1 N at 1.38 Å and 4 Co at 2.17 Å", "N": "1 B at 1.38 Å and 5 Ca (4 at 2.45 and 1 at 2.46 Å)"}, "shortest_distances_of_other_pairs_Å": {"Ca–Co": 3.21, "Ca–Ca": 3.46}, "lowest_mixture_of_other_formulas": [{"formula": "Ca3B2N4", "space_group": "Cmce", "share_of_atoms": 0.562, "formation_energy_eV_per_atom": -1.361, "structure_is_from": "the Materials Project"}, {"formula": "CaCo2B2", "space_group": "I4/mmm", "share_of_atoms": 0.312, "formation_energy_eV_per_atom": -0.346, "structure_is_from": "OQMD"}, {"formula": "Co", "share_of_atoms": 0.125}], "energy_above_that_mixture_meV_per_atom": 47}, "structure": {"origin_choice": 2, "cell": {"a": 3.46, "c": 7.863}, "sites": [["Ca", "2c", 0.25, 0.25, 0.3444], ["Co", "2a", 0.75, 0.25, 0], ["B", "2c", 0.25, 0.25, 0.8328], ["N", "2c", 0.25, 0.25, 0.6577]], "relaxed_in": "r²SCAN", "before_relaxation": {"source": "a calculated one from the Alexandria database", "space_group": "P4/nmm", "origin_choice": 2, "cell": {"a": 3.489, "c": 7.767}, "sites": [["Ca", "2c", 0.25, 0.25, 0.3418], ["Co", "2a", 0.75, 0.25, 0], ["B", "2c", 0.25, 0.25, 0.8395], ["N", "2c", 0.25, 0.25, 0.6604]]}}, "notes_on_the_results": {"notes": ["Through its 5 N, Ca shares edges with 8 Ca, and corners with 4 Ca (Ca–N–Ca 179°). That count leaves out Co and B.", "The formation energy is relative to fcc Ca, ferromagnetic fcc Co (lower in r²SCAN than its usual form), α-rhombohedral B and N₂ molecules.", "Without a U, r²SCAN may turn an insulating nitride with moments into a metal: in our tests HSE06 opened a gap of over 0.3 eV in 12 of 40 such metals."]}, "run_times": {"relaxation_and_ground_state": ["The learned potential PET-OMat, first guess at the structure, which DFT may not use (8 atoms): 10 s on 4 vCPUs (AMD EPYC).", "r²SCAN single point, 9 runs: from 7 s (8 atoms, 100 k-points, spin-polarised) to 23 s (16 atoms, 256 k-points, spin-polarised, light settings) on 4 vCPUs (AMD EPYC), summing to 2.3 min.", "r²SCAN single point, 10 runs (spin-polarised): from 9 s (16 atoms, 256 k-points, light settings) to 65 s (32 atoms, 256 k-points) on 16 vCPUs (AMD EPYC), summing to 3.2 min.", "r²SCAN relaxation, 3 runs (spin-polarised): from 12 s (8 atoms, 384 k-points, 6 steps) to 41 s (32 atoms, 120 k-points, 6 steps) on 16 vCPUs (AMD EPYC), summing to 71 s.", "r²SCAN single point with band energies (16 atoms, 512 k-points, bands at 141 k-points, spin-polarised): 28 s on 16 vCPUs (AMD EPYC).", "Together these used 88 vCPU-minutes."]}}